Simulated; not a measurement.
{"formula": "NbCoZn", "space_group": "P-62m", "property": "magnetic ground state among collinear orders", "method": {"name": "r²SCAN", "program": "dft", "known_error": "On metals of V to Ni other than oxides and halides in our tests, it told rightly whether a magnet has a net moment or is an antiferromagnet in 82 of 96, made strong magnets' net moments 14% too large on average, and gave moments to 13 of 22 that have no magnetic order. Its competing phases and elements may have used any of our builds. Put on one zero, their energies agreed within 0.13 meV per atom in nine of ten, but about one magnetic run in fifty ended in another state."}, "notes": ["The moments are spins alone, and a site's is that within a sphere whose radius is about 0.4 of its atom's shortest bond.", "A label such as Co1 counts that element's sites, in the structure's order.", "The polarisation is averaged over about 0.1 eV.", "Moments that are too large can reverse the polarisation's sign, as they do in iron.", "r²SCAN puts the magnetic metals Cr, Fe and Co too low in energy beside many of their compounds, so one that has been made can seem unstable, most of all where that element is among its competing phases.", "In our tests r²SCAN made most magnetic metals' net moments too large, a few by over half. A weak moment can be several times too large, and even a large one may not be real."], "caution": "Some of these results are doubtful; see the notes after them.", "values": {"magnetic_order": "ferrimagnetic", "kind_of_order_is_decided_in_this_method": false, "net_moment_μB_per_formula_unit": 0.1, "magnetisation_T": 0.027, "site_moments_μB": {"Nb": -0.06, "Co1": 0.82, "Co2": [1.02, -1.19]}, "spin_polarisation_at_fermi_level_percent": 12, "list_of_orders": [{"order": "spins opposed in none of the Co1–Co1 pairs at 2.99 Å, none of the Co2–Co2 pairs at 4.01 Å and all of the Co1–Co2 pairs at 4.28 Å", "energy_meV_per_magnetic_atom": 0}, {"order": "the ground state's order (spins opposed in none of the Co1–Co1 pairs at 2.99 Å, all of the Co2–Co2 pairs at 4.01 Å and half of the Co1–Co2 pairs at 4.28 Å)", "energy_meV_per_magnetic_atom": 1.6}, {"order": "spins opposed in none of the Co1–Co1 pairs at 2.99 Å, 2/3 of the Co2–Co2 pairs at 4.01 Å and 2/3 of the Co1–Co2 pairs at 4.28 Å", "energy_meV_per_magnetic_atom": 6.5}, {"order": "spins opposed in all of the Co1–Co1 pairs at 2.99 Å, all of the Co2–Co2 pairs at 4.01 Å and half of the Co1–Co2 pairs at 4.28 Å", "energy_meV_per_magnetic_atom": 8.8}]}, "structure": {"cell": {"a": 6.891, "c": 3.041}, "sites": [["Nb", "3f", 0.3865, 0, 0], ["Co", "1a", 0, 0, 0], ["Co", "2d", "1/3", "2/3", 0.5], ["Zn", "3g", 0.7241, 0, 0.5]], "relaxed_in": "r²SCAN", "starting_structure": "a calculated one from the Alexandria database"}, "ground_state": {"method": "r²SCAN", "program": "dft", "energy_above_hull_meV_per_atom": 106}, "notes_on_the_results": {"notes": ["By their coarse meshes of k-points, the list's energies can be several meV off.", "The magnetic order is undecided, since most of the net moment is that of Co spins, alone or in chains or layers, on which the other spins' couplings largely cancel, and no order was obtained that differs only in that these alternate. The values are for the one that ends lowest. Spins are parallel out to 3.04 Å, and opposed in all of the Co2–Co2 pairs at 3.98 Å and in half of the Co1–Co2 pairs at 4.26 Å.", "This is the lowest state found from nine collinear starts. The list's distances and energies, per Co, are from rougher runs with fewer k-points, on the structure relaxed from parallel spins. With the two compared states relaxed and with the full k-points, this state lies 2.4 meV per Co below the state that parallel spins led to. The order that is lowest in the list ends 2.4 meV per Co above this one. Some spins of a parallel start turned over by themselves, so there is no relaxed parallel state to compare with. The list leaves out further states, from +13.5 up."]}}